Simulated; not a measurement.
{"formula": "VNiPt2", "space_group": "Pmmn", "property": "optical response and colour of a metal", "method": {"name": "r²SCAN", "program": "dft", "known_error": "In our tests on 21 metals, its reflectance near 633 nm missed the measured one by 4 percentage points in the median, but by 19 to 28 in copper, TiN and AuAl₂, and in an earlier test by 38 in VN."}, "notes": ["The spectrum is that of independent particles, without local fields or spin–orbit coupling. The free electrons' damping isn't calculated, but taken as 0.1 eV. The transitions between bands are smeared by 0.1 eV, and their lifetimes, which would smooth peaks and dips, are left out.", "A reflectance is a flat surface's at normal incidence, and the colour is that of its mirror reflection in daylight. They and ε are means over polarisations. The film is free-standing and has that mean ε, and the sunlight is AM1.5G. The sphere is far smaller than the wavelength, and a value for a range is a mean over photon energy.", "The lowest plasmon is taken as the first energy at which ε₁ rises through zero with an ε₂ under 2, or under 5 if that zero is sharp. The strongest peak of energy loss can lie far higher. Over 8 eV ε₁ often grazes zero, so the plasmon can be many eV wide, and another zero could have counted. Its energy hasn't been tested against measurement."], "structure": {"origin_choice": 2, "cell": {"a": 4.306, "b": 5.371, "c": 4.632}, "sites": [["V", "2a", 0.25, 0.25, 0.1567], ["Ni", "2b", 0.25, 0.75, 0.1663], ["Pt", "4e", 0.25, 0.0008, 0.6818]], "relaxed_in": "r²SCAN", "starting_structure": "a calculated one from the Alexandria database"}, "values": {"unscreened_plasma_energy_of_free_electrons_eV": 3.56, "least_unscreened_plasma_energy_over_polarisations_eV": 2.61, "polarisation_of_plasmon_and_onset": "along a", "lowest_plasmon_eV": 22.0, "interband_onset_eV": null, "reflectance_percent": {"450 nm": 71, "550 nm": 70, "633 nm": 70, "650 nm": 69}, "permittivity_at_633_nm": {"ε1": -3.0, "ε2": 57}, "interband_ε2": {"0.5 eV": 52, "0.75 eV": 56, "1 eV": 52, "1.25 eV": 46, "1.5 eV": 54, "2 eV": 55, "3 eV": 20, "5 eV": 8.1}, "plasmonic_quality_−ε1/ε2_at_633_nm": 0.05, "colour_CIELAB": {"L*": 87, "a*": 0, "b*": 0, "C*": 1}, "sunlight_absorbed_by_an_opaque_piece_percent": 33, "daylight_through_a_10_nm_film_percent": 7, "width_of_hyperbolic_range_eV": 0.0, "absorption_of_a_small_sphere_in_water_um2_per_um3": {"400 to 700 nm": 7.3, "700 to 1350 nm": 2.2}, "mean_interband_ε2_from_800_to_2500_nm": 52}, "ground_state": {"method": "r²SCAN", "program": "dft", "energy_above_hull_meV_per_atom": 0, "magnetic_order": "none"}, "notes_on_the_results": {"notes": ["The free electrons' plasma energy is 3.56 eV (4.2 along a, 3.6 along b and 2.6 along c). The plasmon is given for light polarised along a, where the crystal conducts best. That polarisation's ε₁ first rises through zero at 0.59 eV, but with an ε₂ of 73 that is too damped to count as a plasmon. The lowest zero that is sharp, or has little loss, is the plasmon at 22.00 eV.", "Up to 8 eV, the mean ε₂ of the transitions between bands has a local peak of 60 at 1.8 eV. For light polarised along a, the ε₂ of the transitions between bands is already over 1 at 0.3 eV, the lowest energy that is looked at, so no onset is given. A clear window, in which it stays under 1 just above the plasmon, is looked for only where the plasmon lies under 5 eV.", "At 633 nm, by axis, ε is −0.20 + 58i along a, 0.42 + 50i along b and −9.2 + 64i along c. Depending on the polarisation, it reflects 69% along a, 67% along b and 72% along c, a contrast of 5 points.", "The absorption of a small sphere of it in water has no strong, clear peak between 0.5 and 5 eV, but rises to 62 μm² per μm³ by 5 eV. The sphere's plasmon needs ε₁ near −3.5 and a small ε₂.", "From 0.33 eV to 0.59 eV, ε₁ is negative for one polarisation and positive for another, and that is the widest of several such stretches. But to count as hyperbolic it has to be larger in size than ε₂ in both, and no such range is 0.05 eV wide. Within that stretch it comes nearest at 0.41 eV, where ε is −34 + 90i along a, 2.2 + 48i along b and 20 + 60i along c."]}, "run_times": {"this_property": ["r²SCAN single point with independent-particle optics (8 atoms, 560 k-points, 280-point k-mesh for the optics, 142 bands, k·p interpolation between the k-points): 92 s on 4 vCPUs (AMD EPYC)."]}}